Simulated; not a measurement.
{"property": "core-level binding energies and their shifts (XPS)", "surface": "bare Mo(110)", "species": "Mo(C6H6)2 (bis(benzene)molybdenum), adsorbed whole. Its Mo is bonded to 4 Mo of the surface; 5 of its C are each bonded to 1 Mo of the surface; 2 of its C are each bonded to 3 Mo of the surface; 1 of its C is bonded to 2 Mo of the surface. Within the adsorbate 5 Mo–C bonds opened.", "structure_from": "r²SCAN+rVV10 in our DFT code relaxed it, after a search with a learned potential. It's the lowest structure found in which the adsorbate stays whole, and its reactions, which may lead lower, weren't searched for. In that functional it lies at -4.63 eV from the clean slab and the free adsorbate.", "series": ["Core levels after adsorption of compounds of Mo on bare Mo(110), changing the ligands", "Core levels after adsorption of Mo(C6H6)2 on the close-packed faces of bare metals, changing the metal", "Core levels after adsorption of Mo(C6H6)2 on the metals, nitrides and oxides that meet in selective deposition, changing the surface"], "slab": "The slab was cut from the bulk crystal, with 4 atomic layers. The lowest 2 are held at the bulk's places. Here its cell has 65 Mo, 12 C and 12 H in all, on 1.12 nm², which makes 0.89 of the added species per nm².", "definition": "A binding energy is the energy that takes one electron out of that atom's core shell, with the other electrons relaxed and the nuclei held, as in the main line of an X-ray photoelectron spectrum (XPS). It counts from the Fermi level. For a shift from a gas, the clean face's work function is added. A shift is this line less the other, so that a positive one is a higher binding energy. Its initial-state part is the change in the depth of the shell's Kohn–Sham level without a hole, and its final-state part is the rest, which is negative where the hole is better screened. Satellites, multiplets and vibrations are left out.", "method": "Plane-wave PAW DFT in VASP 6.6.1, in r²SCAN, RPBE and PBEsol, all on that one structure, with a cutoff of 450 eV, real-space projectors, Gaussian smearing of 0.15 eV, a Γ-centred 3×3 mesh, and the Coulomb kernel cut off across the vacuum. The PAW files are Mo_sv, C and H. Each energy is the difference of two self-consistent total energies, with and without the hole (ΔSCF). The hole is spherical and has no spin, and the rest of the core is frozen. The runs have no spin. The electron goes to the Fermi level. Our own classical correction, for a charge and its mirror image with the calculated dipole, takes out the repulsion of the hole's periodic images. Charges are Bader's, from critic2, and count the hole's own. They're only a rough guide to a shift, since a hole makes its atom's basin swell, and the border between two atoms of one element moves easily. So a species' gain of Bader electrons overstates what the hole draws from the slab, most of all where its atom is bonded to the surface. A bond here is a distance within about 0.4 Å of the sum of two covalent radii.", "scale": "The calculation gives only differences, so each functional is made to match one measured line of each element, which no shift depends on: Mo 3d5/2 at 227.9 eV from the Fermi level in molybdenum (as given by the X-Ray Data Booklet); C 1s at 290.84 eV in CH4 gas (as given by Wang and Chong, 2025).", "known_errors": "Our lab check was on faces of metals, clean and with atoms or small molecules. r²SCAN missed 19 measured shifts of the substrate's own top atoms by 0.07 eV on average, or 20% of their mean size (RPBE by 0.06 eV and PBEsol by 0.06 eV), and by 0.1 at most, and had the right sign in 15 of the 15 of 0.2 eV or more. It missed 34 binding energies by 0.20 eV on average, or 0.05% (RPBE by 0.26 eV and PBEsol by 0.27 eV), and by 0.7 at most. In a change of those from one species or surface to another it missed by 0.29 eV, or 23% of the changes' mean size. That met our own marks. It had no case like this one, with such a species on this sort of substrate, so these values' errors may be larger. A transition metal's own line in a compound is less sure: r²SCAN missed 6 measured shifts of Ti, Cr, Fe and Co between gases by 0.45 eV on average, or 18% (HSE06 by 0.30 eV). On the molecules by which we chose the PAW files, r²SCAN's shifts differed on average from those of all-electron PySCF, whose whole core relaxes, by 0.17 eV for Mo (3%; 4 molecules; 0.04 eV in the final-state part alone) and 0.05 eV for C (1%; 10 molecules; 0.03 eV in the final-state part alone). In tests on Al, Cu or Ru, a line moved by 0.02 eV on average and 0.07 at most with the holes twice as far apart, at the same coverage (6 holes, in PBEsol); by 0.01 eV on average and 0.02 at most with a finer k-mesh (6 holes, in PBEsol); by 0.04 eV on average and 0.14 at most with a cutoff of 600 eV and exact projectors (6 holes, in r²SCAN). At the top of a tall species the holes' distance moved one by 0.11 eV. No thicker slab of a metal was tested. No shift of a surface species from a free molecule was checked against measurements, and such a one also has the error of the face's vacuum level. The lines are for this coverage, and include the field of the species in the other cells. In three PBEsol tests outside metals, a quarter of the coverage moved a line by 0.14 to 0.37 eV, or 14 to 27% of the species' change to the vacuum level. A line also depends on its structure: bonds 0.02 Å shorter moved one molecule's Hf 4f by 0.22 eV.", "doubts_on_the_structure": ["It counts as whole, but has 5 Mo–C bonds stretched by over 18%, and so has gone part of the way to a reaction."], "substrate": {"about": "Its own lines are of a hole in a supercell of 64 atoms of the bulk crystal, at the slab's calculated lattice. The scales' crystals have lattices of their own, so even a pure metal's line can differ a little from the one that sets its scale.", "binding_energy_eV": {"Mo 3d5/2": {"r²SCAN": 227.9, "RPBE": 227.9, "PBEsol": 227.9}}, "clean_face's_work_function_eV": {"r²SCAN": 4.63, "RPBE": 4.45, "PBEsol": 4.74}, "work_function_with_the_species_in_r²SCAN_eV": 3.45}, "lines": [{"line": "Mo 3d5/2", "atom": "Mo1", "which_is": "Mo in Mo(C6H6)2, bonded to 6 C, and to 4 Mo of the surface", "atoms_like_it_with_itself": 1, "bond_lengths_ang": {"C": [2.12, 2.25, 2.26, 2.33, 2.34, 2.37], "surface Mo": [2.53, 2.62, 2.89, 2.93]}, "height_over_the_clean_face's_outermost_heavy_atom_ang": 2.0, "binding_energy_eV": {"r²SCAN": 227.52, "RPBE": 227.53, "PBEsol": 227.52}, "shifts": [{"from": "the substrate's own line", "eV": {"r²SCAN": -0.38, "RPBE": -0.37, "PBEsol": -0.38}, "initial-state_part_in_r²SCAN_eV": -0.29, "final-state_part_in_r²SCAN_eV": -0.09}, {"from": "free Mo(C6H6)2's Mo bonded to 12 C", "eV": {"r²SCAN": -0.27, "RPBE": -0.48, "PBEsol": -0.3}, "initial-state_part_in_r²SCAN_eV": 2.5, "final-state_part_in_r²SCAN_eV": -2.77}], "in_r²SCAN": {"bader_charge_without_and_with_the_hole_e": [0.79, 0.35], "species'_gain_of_bader_electrons_with_the_hole": 1.16, "correction_for_the_hole's_images_already_included_eV": 0.0}}, {"line": "C 1s", "atom": "C2", "which_is": "C in Mo(C6H6)2, bonded to H and 2 C, and to 2 Mo of the surface", "atoms_like_it_with_itself": 1, "bond_lengths_ang": {"H": [1.12], "C": [1.49, 1.5], "surface Mo": [2.4, 2.46]}, "height_over_the_clean_face's_outermost_heavy_atom_ang": 1.8, "binding_energy_eV": {"r²SCAN": 284.5, "RPBE": 284.55, "PBEsol": 284.68}, "shifts": [{"from": "free Mo(C6H6)2's C bonded to H, 2 C and Mo", "eV": {"r²SCAN": -0.81, "RPBE": -0.89, "PBEsol": -0.66}, "initial-state_part_in_r²SCAN_eV": 1.7, "final-state_part_in_r²SCAN_eV": -2.51}], "in_r²SCAN": {"bader_charge_without_and_with_the_hole_e": [-0.37, -1.17], "species'_gain_of_bader_electrons_with_the_hole": 0.85, "correction_for_the_hole's_images_already_included_eV": 0.0}}, {"line": "C 1s", "atom": "C3", "which_is": "C in Mo(C6H6)2, bonded to H and 2 C, and to 3 Mo of the surface", "atoms_like_it_with_itself": 2, "bond_lengths_ang": {"H": [1.11], "C": [1.48, 1.52], "surface Mo": [2.46, 2.47, 2.52]}, "height_over_the_clean_face's_outermost_heavy_atom_ang": 1.9, "binding_energy_eV": {"r²SCAN": 284.43, "RPBE": 284.47, "PBEsol": 284.6}, "shifts": [{"from": "free Mo(C6H6)2's C bonded to H, 2 C and Mo", "eV": {"r²SCAN": -0.88, "RPBE": -0.97, "PBEsol": -0.74}, "initial-state_part_in_r²SCAN_eV": 1.6, "final-state_part_in_r²SCAN_eV": -2.48}], "in_r²SCAN": {"bader_charge_without_and_with_the_hole_e": [-0.38, -1.19], "species'_gain_of_bader_electrons_with_the_hole": 0.85, "range_of_the_like_atoms'_initial-state_shifts_from_this_one_eV": [0.0, 0.12], "correction_for_the_hole's_images_already_included_eV": 0.0}}, {"line": "C 1s", "atom": "C4", "which_is": "C in Mo(C6H6)2, bonded to H and 2 C, and to Mo of the surface", "atoms_like_it_with_itself": 1, "bond_lengths_ang": {"H": [1.09], "C": [1.48, 1.5], "surface Mo": [2.15]}, "height_over_the_clean_face's_outermost_heavy_atom_ang": 2.2, "binding_energy_eV": {"r²SCAN": 283.54, "RPBE": 283.59, "PBEsol": 283.7}, "shifts": [{"from": "free Mo(C6H6)2's C bonded to H, 2 C and Mo", "eV": {"r²SCAN": -1.77, "RPBE": -1.85, "PBEsol": -1.64}, "initial-state_part_in_r²SCAN_eV": 0.59, "final-state_part_in_r²SCAN_eV": -2.36}], "in_r²SCAN": {"bader_charge_without_and_with_the_hole_e": [-0.2, -1.16], "species'_gain_of_bader_electrons_with_the_hole": 0.89, "correction_for_the_hole's_images_already_included_eV": 0.0}}, {"line": "C 1s", "atom": "C5", "which_is": "C in Mo(C6H6)2, bonded to H and 2 C, and to Mo of the surface", "atoms_like_it_with_itself": 2, "bond_lengths_ang": {"H": [1.09], "C": [1.49, 1.49], "surface Mo": [2.09]}, "height_over_the_clean_face's_outermost_heavy_atom_ang": 2.0, "binding_energy_eV": {"r²SCAN": 283.8, "RPBE": 283.84, "PBEsol": 283.96}, "shifts": [{"from": "free Mo(C6H6)2's C bonded to H, 2 C and Mo", "eV": {"r²SCAN": -1.51, "RPBE": -1.6, "PBEsol": -1.38}, "initial-state_part_in_r²SCAN_eV": 0.97, "final-state_part_in_r²SCAN_eV": -2.48}], "in_r²SCAN": {"bader_charge_without_and_with_the_hole_e": [-0.23, -1.16], "species'_gain_of_bader_electrons_with_the_hole": 0.9, "range_of_the_like_atoms'_initial-state_shifts_from_this_one_eV": [0.0, 0.31], "correction_for_the_hole's_images_already_included_eV": 0.0}}, {"line": "C 1s", "atom": "C6", "which_is": "C in Mo(C6H6)2, bonded to H, 2 C and Mo, and to Mo of the surface", "atoms_like_it_with_itself": 2, "bond_lengths_ang": {"H": [1.09], "C": [1.45, 1.5], "Mo": [2.34], "surface Mo": [2.52]}, "height_over_the_clean_face's_outermost_heavy_atom_ang": 2.6, "binding_energy_eV": {"r²SCAN": 284.33, "RPBE": 284.36, "PBEsol": 284.48}, "shifts": [{"from": "free Mo(C6H6)2's C bonded to H, 2 C and Mo", "eV": {"r²SCAN": -0.98, "RPBE": -1.08, "PBEsol": -0.86}, "initial-state_part_in_r²SCAN_eV": 1.36, "final-state_part_in_r²SCAN_eV": -2.34}], "in_r²SCAN": {"bader_charge_without_and_with_the_hole_e": [-0.28, -1.19], "species'_gain_of_bader_electrons_with_the_hole": 0.9, "correction_for_the_hole's_images_already_included_eV": 0.0}}, {"line": "C 1s", "atom": "C7", "which_is": "C in Mo(C6H6)2, bonded to H, 2 C and Mo", "atoms_like_it_with_itself": 4, "bond_lengths_ang": {"H": [1.09], "C": [1.45, 1.5], "Mo": [2.37]}, "height_over_the_clean_face's_outermost_heavy_atom_ang": 2.6, "binding_energy_eV": {"r²SCAN": 283.98, "RPBE": 284.02, "PBEsol": 284.14}, "shifts": [{"from": "free Mo(C6H6)2's C bonded to H, 2 C and Mo", "eV": {"r²SCAN": -1.33, "RPBE": -1.41, "PBEsol": -1.2}, "initial-state_part_in_r²SCAN_eV": 1.02, "final-state_part_in_r²SCAN_eV": -2.35}], "in_r²SCAN": {"bader_charge_without_and_with_the_hole_e": [-0.24, -1.19], "species'_gain_of_bader_electrons_with_the_hole": 0.85, "range_of_the_like_atoms'_initial-state_shifts_from_this_one_eV": [-0.12, 0.33], "correction_for_the_hole's_images_already_included_eV": 0.0}}, {"line": "Mo 3d5/2", "atom": "Mo8", "which_is": "surface Mo bonded to 10 Mo, and to 2 C and Mo of the species", "atoms_like_it_with_itself": 3, "bond_lengths_ang": {"Mo": "2.67 to 3.40", "species C": [2.51, 2.52], "species Mo": [2.62]}, "height_over_the_clean_face's_outermost_heavy_atom_ang": 0.2, "binding_energy_eV": {"r²SCAN": 228.01, "RPBE": 227.97, "PBEsol": 227.97}, "shifts": [{"from": "the substrate's own line", "eV": {"r²SCAN": 0.11, "RPBE": 0.08, "PBEsol": 0.08}, "initial-state_part_in_r²SCAN_eV": 0.17, "final-state_part_in_r²SCAN_eV": -0.06}], "in_r²SCAN": {"bader_charge_without_and_with_the_hole_e": [0.23, -0.23], "correction_for_the_hole's_images_already_included_eV": 0.0}}, {"line": "Mo 3d5/2", "atom": "Mo9", "which_is": "surface Mo bonded to 10 Mo, and to 2 C of the species", "atoms_like_it_with_itself": 2, "bond_lengths_ang": {"Mo": "2.63 to 3.15", "species C": [2.09, 2.29]}, "height_over_the_clean_face's_outermost_heavy_atom_ang": 0.0, "binding_energy_eV": {"r²SCAN": 227.66, "RPBE": 227.66, "PBEsol": 227.65}, "shifts": [{"from": "the substrate's own line", "eV": {"r²SCAN": -0.24, "RPBE": -0.24, "PBEsol": -0.25}, "initial-state_part_in_r²SCAN_eV": -0.22, "final-state_part_in_r²SCAN_eV": -0.02}], "in_r²SCAN": {"bader_charge_without_and_with_the_hole_e": [0.35, -0.13], "range_of_the_like_atoms'_initial-state_shifts_from_this_one_eV": [0.0, 0.11], "correction_for_the_hole's_images_already_included_eV": 0.0}}, {"line": "Mo 3d5/2", "atom": "Mo10", "which_is": "surface Mo bonded to 10 Mo, and to C of the species", "atoms_like_it_with_itself": 3, "bond_lengths_ang": {"Mo": "2.64 to 3.19", "species C": [2.46]}, "height_over_the_clean_face's_outermost_heavy_atom_ang": 0.0, "binding_energy_eV": {"r²SCAN": 227.77, "RPBE": 227.76, "PBEsol": 227.76}, "shifts": [{"from": "the substrate's own line", "eV": {"r²SCAN": -0.12, "RPBE": -0.14, "PBEsol": -0.13}, "initial-state_part_in_r²SCAN_eV": -0.04, "final-state_part_in_r²SCAN_eV": -0.08}], "in_r²SCAN": {"bader_charge_without_and_with_the_hole_e": [0.17, -0.28], "range_of_the_like_atoms'_initial-state_shifts_from_this_one_eV": [-0.1, 0.07], "correction_for_the_hole's_images_already_included_eV": 0.0}}, {"line": "Mo 3d5/2", "atom": "Mo11", "which_is": "surface Mo bonded to 10 Mo, and to Mo of the species", "atoms_like_it_with_itself": 1, "bond_lengths_ang": {"Mo": "2.63 to 3.40", "species Mo": [2.53]}, "height_over_the_clean_face's_outermost_heavy_atom_ang": 0.1, "binding_energy_eV": {"r²SCAN": 227.71, "RPBE": 227.71, "PBEsol": 227.7}, "shifts": [{"from": "the substrate's own line", "eV": {"r²SCAN": -0.18, "RPBE": -0.19, "PBEsol": -0.19}, "initial-state_part_in_r²SCAN_eV": -0.15, "final-state_part_in_r²SCAN_eV": -0.03}], "in_r²SCAN": {"bader_charge_without_and_with_the_hole_e": [0.08, -0.38], "correction_for_the_hole's_images_already_included_eV": 0.0}}], "agreement_of_the_functionals": {"shifts_whose_sign_they_agree_on": 11, "shifts_whose_sign_they_disagree_on": 0, "other_shifts_within_0.1_eV_of_zero_in_one_or_more": 1, "their_mean_span": "0.13 eV, or 19% of the shifts' mean size"}, "clean_face's_top_atoms'_binding_energies_in_r²SCAN_eV": ["Mo bonded to 10 Mo, 0.0 Å deep: 227.71", "Mo bonded to 14 Mo, 2.1 Å deep: 228.03"], "structure": {"about": "In Å, with z along the outward normal. The atoms with lines are numbered, and the rest of the species and the slab's nearest atoms follow.", "cell_ang": [[10.891, 0.0, 0.0], [-3.63, 10.268, 0.0], [0.0, 0.0, 22.0]], "atoms": ["Mo1 0.00 0.00 0.00", "C2 -1.46 3.27 -0.20", "C3 1.45 -2.87 -0.14", "C4 0.06 -3.30 0.15", "C5 -0.24 4.11 -0.02", "C6 1.00 2.03 0.60", "C7 -0.80 -2.15 0.60", "Mo8 1.05 1.51 -1.87", "Mo9 0.05 4.05 -2.08", "Mo10 2.75 -3.69 -2.06", "Mo11 -1.01 -1.20 -1.98", "C -0.26 -1.42 1.74", "C 1.10 -1.09 1.64", "C 1.75 -1.48 0.40", "H 2.23 -3.59 0.17", "H -0.04 -4.20 0.75", "H -1.86 -2.37 0.66", "H -0.86 -1.12 2.59", "H 1.62 -0.53 2.40", "H 2.81 -1.18 0.35", "C -1.45 1.96 0.53", "C -0.24 1.68 1.27", "C 1.03 3.33 -0.14", "H -2.39 1.70 1.01", "H -0.26 1.40 2.32", "H 1.92 1.82 1.14", "H 1.94 3.91 0.13", "H -0.27 4.94 0.69", "H -2.38 3.85 0.06", "Mo 0.01 -3.71 -1.96", "Mo -2.76 4.01 -2.07", "Mo 2.76 4.00 -2.01", "Mo 1.85 -1.13 -1.91", "Mo -1.75 1.47 -1.84", "Mo 0.95 5.30 -4.22", "Mo -3.63 -1.12 -2.04", "Mo 3.63 -2.40 -4.19", "Mo 1.83 -4.97 -4.19", "Mo -1.79 -2.45 -4.19", "Mo -0.87 2.69 -4.19", "Mo 3.71 1.44 -2.05", "Mo 5.45 -3.65 -2.09", "Mo 0.03 0.16 -4.11", "Mo 1.85 2.74 -4.19", "Mo 4.57 -1.11 -2.06", "Mo -2.69 0.13 -4.17", "Mo -2.72 -3.73 -2.08", "Mo 0.93 -2.40 -4.18", "Mo 2.73 0.18 -4.17"]}, "run_times": ["the ground state of a slab in VASP, in PBEsol and then RPBE and then r²SCAN (89 atoms): 4,304 s on 16 vCPUs (AMD EPYC).", "a core hole of a slab in VASP, in PBEsol and then RPBE and then r²SCAN, 11 runs (89 atoms): 2,164 to 8,925 s each on 16 vCPUs (AMD EPYC, Intel Xeon)."]}